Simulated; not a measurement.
{"formula": "Rb2SnBr6", "space_group": "Fm-3m", "property": "the band gap in LAK, TASK, mTASK or HLE17, semilocal stand-ins for a hybrid", "method": {"name": "a meta-GGA made for gaps, starting from the crystal as relaxed in r²SCAN+rVV10", "program": "VASP 6.6.1", "settings": {"functional": "LAK"}, "run_in": "LAK", "in_general": "Each meta-GGA is self-consistent on the ground state's structure and magnetic order, without spin–orbit coupling. Against measured gaps, our mean signed errors for s–p semiconductors and for insulators over 4.5 eV were: TASK +0.1 and −0.5 eV, mTASK +0.4 and +0.5, LAK −0.2 and −2.4, HLE17 −0.3 and −1.7, and r²SCAN −0.6 and −2.5. All were low for oxides with empty d shells, and TASK averaged −0.7 in oxides and fluorides. VASP gives the levels, and our own scripts find the band edges. Any check in GPAW calls Libxc through a wrapper of our own for LAK and HLE17, and makes some of its PAW files afresh."}, "values": {"band_gap_in_LAK_in_eV": 1.89, "excess_of_the_least_direct_gap_over_the_band_gap_in_LAK_in_eV": 0}, "structure": {"cell": {"a": 10.588}, "sites": [["Rb", "8c", 0.25, 0.25, 0.25], ["Sn", "4a", 0, 0, 0], ["Br", "24e", 0.2468, 0, 0]], "relaxed_in": "r²SCAN+rVV10", "starting_structure": "a calculated one from the Materials Project"}, "notes_on_the_results": {"notes": ["Band gap in LAK, by VASP, on the structure that r²SCAN+rVV10 gave: 1.89 eV, direct, at Γ.", "Band gap in r²SCAN+rVV10 itself, by our DFT code in the ground state: 1.55 eV, direct, at Γ."]}, "run_times": {"this_calculation": ["VASP, LAK ground state and band-edge search (9 atoms, 3×3×3 k-mesh): 63 s on 16 vCPUs (Intel Xeon)."]}}